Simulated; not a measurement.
{"formula": "Y2MgGa2", "space_group": "P4/mbm", "property": "Bader charges", "method": {"name": "r²SCAN, with Bader's analysis of the density", "program": "our DFT code", "known_error": "In our tests on over 100 crystals, our DFT code's and VASP's mean charges of an element differed by 0.01 e in the median, and by about 0.3 e at most, in perchlorates, where our DFT code's match a calculation with all the electrons."}, "notes": ["A Bader charge is not an oxidation state: in a salt it's usually smaller, and in an alloy it also counts how the atoms share the space.", "Our own script averages the atoms' charges, and gives any maximum of the density on a bond between two like atoms of a non-metal or metalloid to those atoms.", "Electrons between the atoms, as in an electride, count as an atom's unless the density has a maximum there."], "structure": {"cell": {"a": 7.407, "c": 4.252}, "sites": [["Y", "4g", 0.1743, 0.6743, 0], ["Mg", "2b", 0, 0, 0.5], ["Ga", "4h", 0.3775, 0.8775, 0.5]], "relaxed_in": "r²SCAN", "starting_structure": "a calculated one from the Materials Project"}, "values": {"mean_charges_e": {"Y": 1.52, "Mg": 0.98, "Ga": -2.01}, "mean_basin_volumes_Å3": {"Y": 18.1, "Mg": 13.4, "Ga": 33.6}}, "ground_state": {"method": "r²SCAN", "program": "our DFT code", "energy_above_hull_meV_per_atom": 18, "magnetic_order": "none"}, "run_times": {"this_property": ["Our DFT code, r²SCAN single point with Bader charges (10 atoms, 384 k-points): 29 s on 4 vCPUs (AMD EPYC)."]}}